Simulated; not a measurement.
{"formula": "HfZr5In2", "space_group": "Pbam", "property": "orbital make-up of the electronic states", "method": {"name": "r²SCAN, with Löwdin's projections of the states", "program": "our DFT code", "known_error": "In our tests on 61 crystals, our DFT code and VASP agreed within 0.05 eV on a centre and 1 point on a share nine times in ten, but another choice of orbitals often changes a share by 10 to 60% of itself, and typically moves a centre by 0.1 eV, or by 0.3 for an early metal's d and 0.7 for a metal's p."}, "notes": ["Our DFT code projects the states on free atoms' orbitals, made orthogonal by Löwdin's method, and our own script averages over energy, so counts and shares are approximate.", "A shell's centre is the mean energy of the middle 80% of its filled states, over all its element's atoms, and its marks are the means around their 10% and 90% points. Its count includes its share of the bonds, so a formally empty shell has one too.", "Energies are from the Fermi level, and states are counted down to −17 eV. A shell may have gaps between its marks, so its centre is a mean and needn't be a level. Weight in a distant band can pull a mark far out, and the centre too.", "Densities of states are of both spins, and are converged to about 5%, except beside narrow peaks and in dips. Those at the Fermi level are averaged over about 0.1 eV, so beside a steep edge they take in its tail.", "The rest of the states lies in shells that aren't named, such as most elements' outer s, or in no orbital, as between the atoms. Most metals' empty p shells aren't projected on, so their neighbours' counts and shares take in part of that weight.", "These states are calculated without spin–orbit coupling, which would split Hf 5d and In 5p."], "values": {"filled_shells": {"Hf 5d": {"electrons_per_atom": 3.0, "centre_eV": -1.49, "lower_mark_eV": -3.9, "upper_mark_eV": -0.3}, "Zr 4d": {"electrons_per_atom": 3.1, "centre_eV": -1.43, "lower_mark_eV": -3.7, "upper_mark_eV": -0.3}, "In 5s": {"electrons_per_atom": 1.1, "centre_eV": -6.33, "lower_mark_eV": -7.2, "upper_mark_eV": -4.5}, "In 5p": {"electrons_per_atom": 2.5, "centre_eV": -2.4, "lower_mark_eV": -4.1, "upper_mark_eV": -1.1}}, "states_at_the_fermi_level_per_eV_per_atom": 0.71, "mean_states_per_eV_per_atom_in_ranges_from_the_fermi_level": {"−1.5 to 0 eV": 0.93, "−0.3 to 0 eV": 0.91, "0 to 0.3 eV": 0.61, "0 to 1.5 eV": 0.86}, "shares_at_the_fermi_level_percent": {"Zr 4d": 70, "Hf 5d": 13, "In 5p": 7, "the rest": 10}, "states_at_the_fermi_level_per_eV_per_atom_of_its_element": {"Hf 5d": 0.74, "Zr 4d": 0.79, "In 5s": 0.013, "In 5p": 0.19}}, "structure": {"cell": {"a": 6.301, "b": 12.606, "c": 4.459}, "sites": [["Hf", "2a", 0, 0, 0], ["Zr", "2c", 0, 0.5, 0], ["Zr", "4g", 0.0002, 0.249, 0], ["Zr", "4h", 0.249, 0.8757, 0.5], ["In", "4h", 0.2507, 0.6248, 0.5]], "relaxed_in": "r²SCAN", "starting_structure": "a calculated one from the Alexandria database"}, "ground_state": {"method": "r²SCAN", "program": "our DFT code", "energy_above_hull_meV_per_atom": 3, "magnetic_order": "none"}, "notes_on_the_results": {"notes": ["Within 1.5 eV of the Fermi level the density of states, per eV and atom and averaged over about 0.1 eV, is highest (1.75) at +0.60 eV. It stays above half of that from +0.33 to +0.93 eV. Within 1.5 eV of the Fermi level it is lowest (0.14) at +1.45 eV."]}, "run_times": {"this_property": ["Our DFT code, r²SCAN single point with density of states (16 atoms, 144 k-points, 990-point k-mesh for the density of states): 61 s on 16 vCPUs (AMD EPYC)."]}}